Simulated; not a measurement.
{"formula": "SrVF7", "space_group": "P2_1/m", "property": "band gap under pressure", "method": {"name": "r²SCAN, from cells of slightly less and more volume with the shape and atoms relaxed, at 0 K", "program": "dft", "known_error": "In our tests of r²SCAN on nine mostly stiff crystals without moments, the gap's dE/d ln V was on average 1.0 eV from the measured one and its dE/dP 7 meV per GPa, though a soft crystal's error per GPa can be many times that."}, "notes": ["The remaining notes are on the crystal's structure and ground state.", "The gap of a halide in r²SCAN is typically 25 to 35% too narrow, by our tests."], "caution": "Some of these results are doubtful; see the notes after them.", "structure": {"cell": {"a": 4.751, "b": 7.094, "c": 6.562, "beta": 94.73}, "sites": [["Sr", "2e", 0.0328, 0.25, 0.3232], ["V", "2e", 0.458, 0.25, 0.7851], ["F", "2e", 0.1748, 0.25, 0.9499], ["F", "2e", 0.5633, 0.25, 0.51], ["F", "2e", 0.6407, 0.25, 0.0483], ["F", "4f", 0.1886, 0.0777, 0.6483], ["F", "4f", 0.3367, 0.5409, 0.2143]], "relaxed_in": "r²SCAN", "starting_structure": "a guess, made by putting other elements into another crystal's structure, and relaxing or resizing it with learned potentials"}, "values": {"gap_slope_with_pressure_meV_per_GPa": -15.7, "gap_slope_with_log_volume_eV": 0.88, "least_direct_gap_slope_with_log_volume_eV": 0.42, "hydrostatic_bulk_modulus_GPa": 56.3}, "ground_state": {"method": "r²SCAN", "program": "dft", "energy_above_hull_meV_per_atom": 60, "band_gap_eV": 2.66, "magnetic_order": "none"}, "notes_on_the_results": {"notes": ["With 2% less and more volume (steps of 0.02 in ln V), and the shape and atoms relaxed, the pressure changes by +1.19 and −1.06 GPa, which is a bulk modulus of 56.3 GPa. Each 1% of volume changes a by 0.45%, b by 0.26% and c by 0.30%, and the angles too.", "The r²SCAN gap changes by −16 meV when squeezed and by +19 meV when stretched, so dE/d ln V is 0.88 eV and dE/dP is −15.7 meV per GPa.", "The least direct gap changes by −7 meV when squeezed and by +10 meV when stretched, so its dE/d ln V is 0.42 eV and its dE/dP is −7.5 meV per GPa.", "A slope of under 1 eV in the volume is within the method's error, so even its sign is unsure."]}, "run_times": {"this_property": ["r²SCAN relaxation in a fixed cell, 7 runs (18 atoms, 200 k-points): from 17 s (2 steps) to 53 s (5 steps) on 16 vCPUs (Intel Xeon), summing to 3.6 min.", "r²SCAN single point with band energies, 3 runs (18 atoms, bands at 69 k-points): from 9 s (40 k-points) to 14 s (48 k-points) on 16 vCPUs (Intel Xeon), summing to 32 s.", "Together these used 67 vCPU-minutes."]}}